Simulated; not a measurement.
{"material": "amorphous Tm₀.₇Sc₀.₃O₁.₅ on GaN", "family": "amorphous insulators on GaN and silicon carbide", "design": {"channel": "GaN", "host": "Tm", "guest": "Sc", "share": 0.3, "nitrogen": 0}, "what": "one cell of amorphous Tm₀.₇Sc₀.₃O₁.₅", "formula": "Sc12Tm28O60", "method": "Quenched from the melt with the learned potential PET-MAD, which also gave the vibrations, and relaxed with its cell in r²SCAN (our DFT code). The gap with vibrations is from one snapshot, so its difference from the gap at rest is noisy. A gap is at Γ. It passes over one filled level for every 20 anions, and up to as many empty ones that are spread over fewer than ten atoms. The optical permittivity is from r²SCAN in VASP.", "check_against_measurements": {"summary": "Barriers for holes were compared with 18 photoemission values from three groups, mostly of simple oxides on GaN. A change of insulator within one group's values was 0.63 eV off, against 1.03 eV for predicting no change, but among the metal oxides alone it was hardly better than predicting no change. Barriers for electrons failed the same check (1.6 eV off, no better than no change), and oxynitrides, the interface's own dipole and the other properties are unchecked.", "properties": {"barrier for holes": {"bar": "missed, with an error in a change of 0.63 eV, where 0.5 was allowed and predicting no change gives 1.03", "least_change_taken_as_resolved": "0.65 eV"}}, "failed": {"barrier for electrons": "an error in a change of 1.63 eV, against a bar of 0.50 and 1.60 for predicting no change"}}, "known_limit": "Against 12 measured cases on GaN and SiC, ten of this method's conduction edges were within about 0.8 eV, as often high as low. MgO's was about 3 eV too low, and that of an oxide of Al and Ti 1.5 eV too high. So a change in the barrier for electrons between insulators was no better than predicting none. Where our DFT code holds a lanthanide's 4f shell in the core, it uses pslibrary's PAW files with an added f projector. That projector was set by agreement with VASP, so a repeat in VASP isn't wholly independent.", "caveats": ["The learned potential treated Tm as Lu. DFT has Tm with its 4f shell in the core, so the edges leave out any 4f levels.", "By our own rule, a cell is partly crystallised if its cations' strongest Bragg peak is over half a perfect crystal's. Glassy ones have 0.15 to 0.4 of it, and some lie between.", "The hybrid's gaps of these glasses can miss those of real films by about 2 eV either way. Silica's is 9.9 eV against a measured 8.9 (Afanas'ev and Stesmans, 2000), and MgO's barriers on GaN are 2.3 eV for holes and 0.1 for electrons, against a measured 1.2 and 2.8 (Supardan and colleagues, 2019)."], "quench_ps": 14.7, "partly_crystallised": false, "density_g_cm3": 7.763, "optical_permittivity_zz": 3.962, "gap_ev": {"r2scan": 4.284, "hse06": 5.281, "dielectric_dependent_pbe0": 6.041, "dielectric_dependent_pbe0_with_vibrations": 5.822}, "cations": {"Sc": {"anions_around": 6.0, "median_bond_angstrom": 2.107}, "Tm": {"anions_around": 6.357, "median_bond_angstrom": 2.249}}, "largest_force_left_ev_angstrom": 0.025, "structure_from_learned_potential": {"lattice_angstrom": [[10.982, 0.0, 0.0], [0.0, 10.982, 0.0], [0.0, 0.0, 10.982]], "sites_fractional": [["Sc", 0.5578, 0.6202, 0.5105], ["Sc", 0.7192, 0.9788, 0.9301], ["Sc", 0.1428, 0.0151, 0.7648], ["Tm", 0.0218, 0.4986, 0.7612], ["Tm", 0.5189, 0.6796, 0.974], ["O", 0.1084, 0.145, 0.901], ["O", 0.7478, 0.5558, 0.5922], ["Tm", 0.1986, 0.5719, 0.0959], ["O", 0.8971, 0.7768, 0.607], ["O", 0.9898, 0.0222, 0.624], ["O", 0.4464, 0.5148, 0.614], ["O", 0.8634, 0.1359, 0.1994], ["O", 0.728, 0.0731, 0.7623], ["Sc", 0.0464, 0.2365, 0.5493], ["O", 0.1511, 0.5656, 0.6125], ["O", 0.9473, 0.3443, 0.6514], ["O", 0.6187, 0.0752, 0.0654], ["O", 0.4538, 0.2688, 0.6444], ["Tm", 0.765, 0.368, 0.5002], ["O", 0.3484, 0.6795, 0.0629], ["Tm", 0.6034, 0.1367, 0.6187], ["O", 0.3753, 0.7182, 0.826], ["Sc", 0.939, 0.7684, 0.945], ["O", 0.9174, 0.8667, 0.3529], ["Tm", 0.5726, 0.8825, 0.4515], ["O", 0.1133, 0.9264, 0.1342], ["Tm", 0.2926, 0.5597, 0.7575], ["Tm", 0.06, 0.8661, 0.5277], ["O", 0.6001, 0.7687, 0.6306], ["O", 0.6624, 0.9741, 0.2976], ["O", 0.4103, 0.4357, 0.8553], ["O", 0.9382, 0.3847, 0.9066], ["O", 0.0599, 0.8911, 0.8848], ["Tm", 0.6626, 0.4768, 0.2301], ["O", 0.4363, 0.1999, 0.8979], ["Tm", 0.8456, 0.6647, 0.4582], ["Tm", 0.1746, 0.5384, 0.421], ["Tm", 0.526, 0.1241, 0.2692], ["O", 0.8855, 0.6179, 0.8464], ["O", 0.2771, 0.3871, 0.0804], ["Tm", 0.8263, 0.0409, 0.371], ["O", 0.346, 0.1957, 0.3798], ["O", 0.1764, 0.3902, 0.8131], ["O", 0.3069, 0.9692, 0.8461], ["O", 0.5644, 0.7742, 0.136], ["Tm", 0.2379, 0.8122, 0.9516], ["Tm", 0.7341, 0.8119, 0.2007], ["Tm", 0.3115, 0.2568, 0.7708], ["O", 0.1612, 0.9489, 0.3777], ["O", 0.1112, 0.1882, 0.169], ["Tm", 0.567, 0.4229, 0.7499], ["O", 0.8209, 0.3858, 0.1363], ["O", 0.1094, 0.3377, 0.4047], ["Sc", 0.7363, 0.2211, 0.0805], ["O", 0.47, 0.996, 0.5845], ["O", 0.7248, 0.9933, 0.5329], ["O", 0.3366, 0.9137, 0.0999], ["O", 0.5982, 0.4627, 0.4145], ["O", 0.8437, 0.4739, 0.3523], ["Tm", 0.4611, 0.3431, 0.0293], ["Tm", 0.3016, 0.035, 0.4959], ["Tm", 0.1072, 0.3173, 0.9881], ["O", 0.6985, 0.303, 0.6674], ["O", 0.4105, 0.9636, 0.3312], ["O", 0.0656, 0.4368, 0.1696], ["O", 0.6864, 0.7212, 0.3764], ["Sc", 0.8279, 0.9457, 0.6723], ["Tm", 0.9925, 0.0481, 0.0498], ["Tm", 0.396, 0.7751, 0.2377], ["Tm", 0.4483, 0.3496, 0.466], ["O", 0.3698, 0.1589, 0.1448], ["O", 0.8944, 0.2152, 0.4404], ["O", 0.8421, 0.1296, 0.9562], ["O", 0.7988, 0.8425, 0.825], ["O", 0.2006, 0.1572, 0.6341], ["O", 0.026, 0.6906, 0.108], ["O", 0.2191, 0.8986, 0.6283], ["O", 0.8462, 0.893, 0.0543], ["O", 0.5701, 0.5104, 0.0635], ["Tm", 0.4427, 0.8665, 0.7303], ["Sc", 0.2511, 0.3025, 0.2538], ["Sc", 0.7491, 0.6872, 0.7296], ["Tm", 0.9595, 0.2936, 0.2678], ["O", 0.1513, 0.6247, 0.9004], ["O", 0.6415, 0.5867, 0.8379], ["O", 0.2209, 0.6822, 0.2719], ["O", 0.7841, 0.6266, 0.1288], ["O", 0.5513, 0.897, 0.8891], ["O", 0.0133, 0.6438, 0.3645], ["Sc", 0.073, 0.8001, 0.2558], ["Sc", 0.9342, 0.5571, 0.2065], ["O", 0.5905, 0.2957, 0.1848], ["Sc", 0.2488, 0.0278, 0.2132], ["Tm", 0.8297, 0.2493, 0.8026], ["Tm", 0.773, 0.4972, 0.9677], ["Tm", 0.4408, 0.035, 0.9889], ["O", 0.6095, 0.2154, 0.4378], ["O", 0.6831, 0.3293, 0.9149], ["O", 0.4465, 0.7297, 0.4244], ["O", 0.3257, 0.444, 0.3427]]}, "structure_after_r2scan": {"lattice_angstrom": [[11.048, 0.266, -0.099], [0.266, 11.016, -0.09], [-0.099, -0.09, 10.956]], "sites_fractional": [["Sc", 0.559, 0.619, 0.5156], ["Sc", 0.7176, 0.978, 0.9262], ["Sc", 0.1394, 0.0216, 0.7639], ["Tm", 0.016, 0.4985, 0.76], ["Tm", 0.5118, 0.6796, 0.9756], ["O", 0.0811, 0.1468, 0.8945], ["O", 0.7551, 0.5599, 0.597], ["Tm", 0.1944, 0.5736, 0.0941], ["O", 0.9163, 0.7778, 0.6077], ["O", 0.9949, 0.0249, 0.621], ["O", 0.4467, 0.5189, 0.6131], ["O", 0.864, 0.1329, 0.2005], ["O", 0.7355, 0.0725, 0.7612], ["Sc", 0.0488, 0.2371, 0.5479], ["O", 0.1477, 0.5584, 0.6129], ["O", 0.9458, 0.3468, 0.649], ["O", 0.6167, 0.0747, 0.0668], ["O", 0.4591, 0.2733, 0.6429], ["Tm", 0.7759, 0.3718, 0.5078], ["O", 0.3418, 0.6773, 0.0639], ["Tm", 0.6095, 0.1338, 0.6175], ["O", 0.3692, 0.7227, 0.8271], ["Sc", 0.9473, 0.765, 0.9377], ["O", 0.9257, 0.8738, 0.3552], ["Tm", 0.5762, 0.8806, 0.4498], ["O", 0.1173, 0.9154, 0.1252], ["Tm", 0.2868, 0.5654, 0.7603], ["Tm", 0.0702, 0.8682, 0.5237], ["O", 0.5952, 0.767, 0.6316], ["O", 0.6636, 0.9725, 0.2979], ["O", 0.4088, 0.4382, 0.8532], ["O", 0.9372, 0.3859, 0.9069], ["O", 0.055, 0.898, 0.8781], ["Tm", 0.6645, 0.4775, 0.233], ["O", 0.4305, 0.2008, 0.9008], ["Tm", 0.8518, 0.6648, 0.4645], ["Tm", 0.1705, 0.5325, 0.4197], ["Tm", 0.5257, 0.1219, 0.2687], ["O", 0.8796, 0.616, 0.8514], ["O", 0.2753, 0.3869, 0.0788], ["Tm", 0.8232, 0.0441, 0.3742], ["O", 0.3507, 0.1984, 0.3825], ["O", 0.1742, 0.3939, 0.8195], ["O", 0.3008, 0.9747, 0.8503], ["O", 0.5592, 0.773, 0.1392], ["Tm", 0.2328, 0.8213, 0.9547], ["Tm", 0.7312, 0.8108, 0.196], ["Tm", 0.3169, 0.2636, 0.7649], ["O", 0.1651, 0.9565, 0.3736], ["O", 0.1108, 0.1824, 0.1641], ["Tm", 0.568, 0.4224, 0.7518], ["O", 0.819, 0.3792, 0.1389], ["O", 0.1106, 0.3349, 0.4057], ["Sc", 0.732, 0.2181, 0.0842], ["O", 0.4733, 0.9989, 0.587], ["O", 0.7298, 0.9836, 0.5349], ["O", 0.3391, 0.9152, 0.0982], ["O", 0.6055, 0.4605, 0.4192], ["O", 0.8506, 0.4733, 0.3565], ["Tm", 0.4604, 0.3482, 0.0294], ["Tm", 0.3056, 0.0393, 0.4935], ["Tm", 0.1057, 0.314, 0.9874], ["O", 0.7024, 0.3011, 0.6669], ["O", 0.4133, 0.9625, 0.3323], ["O", 0.0672, 0.4337, 0.172], ["O", 0.6951, 0.724, 0.3752], ["Sc", 0.8407, 0.942, 0.6735], ["Tm", 0.9874, 0.0441, 0.0478], ["Tm", 0.3909, 0.7745, 0.2387], ["Tm", 0.4559, 0.3508, 0.4629], ["O", 0.3641, 0.1574, 0.1476], ["O", 0.8984, 0.216, 0.4392], ["O", 0.8337, 0.1261, 0.9593], ["O", 0.8016, 0.8415, 0.821], ["O", 0.2021, 0.16, 0.6357], ["O", 0.0173, 0.6865, 0.1096], ["O", 0.232, 0.9012, 0.6239], ["O", 0.8462, 0.8887, 0.0514], ["O", 0.5679, 0.5112, 0.0648], ["Tm", 0.4327, 0.8683, 0.7269], ["Sc", 0.2532, 0.2995, 0.2513], ["Sc", 0.7395, 0.6891, 0.7366], ["Tm", 0.9602, 0.2899, 0.2666], ["O", 0.1409, 0.6385, 0.8987], ["O", 0.6381, 0.5879, 0.8398], ["O", 0.2181, 0.6825, 0.2732], ["O", 0.7792, 0.6206, 0.1331], ["O", 0.5512, 0.8976, 0.8853], ["O", 0.0123, 0.6435, 0.3604], ["Sc", 0.0681, 0.7993, 0.2516], ["Sc", 0.9339, 0.5557, 0.2097], ["O", 0.5865, 0.2975, 0.1877], ["Sc", 0.2446, 0.0268, 0.2105], ["Tm", 0.8347, 0.2442, 0.8065], ["Tm", 0.7721, 0.496, 0.9704], ["Tm", 0.4392, 0.0346, 0.9903], ["O", 0.6128, 0.2062, 0.4351], ["O", 0.6833, 0.3303, 0.9142], ["O", 0.4551, 0.728, 0.4191], ["O", 0.3243, 0.441, 0.3402]]}, "run_times": ["r²SCAN and HSE06 on the channel's crystal in our DFT code (4 atoms): 11 s on 16 vCPUs (Intel Xeon).", "melt, quench and vibrations of the glass with PET-MAD, 6 runs (100 atoms): 1,256 to 1,985 s each on 4 vCPUs (AMD EPYC, Intel Xeon).", "r²SCAN relaxation of the glass in our DFT code, 6 runs (100 atoms): 142 to 377 s each on 16 vCPUs (Intel Xeon).", "levels of the glass in our DFT code, once with HSE06 and twice with dielectric-dependent PBE0, 6 runs (100 atoms): 324 to 745 s each on 16 vCPUs (Intel Xeon).", "melt and quench of the insulator on the channel with PET-MAD, 10 runs (277 atoms): 905 to 1,553 s each on 16 vCPUs (AMD EPYC, Intel Xeon).", "r²SCAN relaxation of the stack in our DFT code, 10 runs (367 atoms): 356 to 975 s each on 16 vCPUs (Intel Xeon)."]}